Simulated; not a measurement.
{"formula": "VPd7", "space_group": "I4/mmm", "property": "magnetocrystalline anisotropy and orbital moments", "method": {"name": "r²SCAN with spin–orbit coupling, in the projected form, by second variation, summed by tetrahedra", "program": "dft", "known_error": "On 20 ferromagnetic metals in our tests, given their measured structures and orders, it had the measured easy direction for 16 and the anisotropy constant within a factor of two for 10, but another order can reverse its sign. r²SCAN has no unique form for spins that can tilt. On 60 random magnets with small cells, in the DFT code but with smearing, older PAW data and coarser k-meshes, the spin–orbit part in its multicollinear form, which we trust less, differed from the projected form's by a median of 21%, and had the other sign for 6. In the projected form, second variation came within 10% of self-consistent runs for 56 of the 58 of those that had both."}, "notes": ["In the calculated order, spins are opposed in all of the V–V pairs at 3.88 Å and in none at 5.49 Å. The real crystal's pattern can be another.", "The anisotropy is for 0 K, and includes the dipolar energy. We haven't tested the orbital moments against measurements.", "An element's sites are numbered as they come in the structure.", "The remaining notes are on the crystal's structure and ground state.", "r²SCAN can give a metal moments that are too large, or that the real one lacks, and can choose the wrong order."], "structure": {"cell": {"a": 3.883, "c": 15.594}, "sites": [["V", "2a", 0, 0, 0], ["Pd", "2b", 0, 0, 0.5], ["Pd", "4e", 0, 0, 0.2508], ["Pd", "8g", 0, 0.5, 0.1204]], "relaxed_in": "r²SCAN", "starting_structure": "a calculated one from the Alexandria database"}, "values": {"anisotropy_constant_MJ_per_m3": 0.14, "anisotropy_energy_meV_per_magnetic_atom": 0.11, "easy_axis": "[1 −1 0]", "hard_axis": "[110]", "direction_is_clear_of_the_k_point_error": true, "orbital_moments_μB": {"spins along [1 −1 0]": {"V": 0.012, "Pd2": 0.005}, "spins along c": {"V": 0.001, "Pd2": 0.002}}}, "ground_state": {"method": "r²SCAN", "program": "dft", "energy_above_hull_meV_per_atom": 10, "magnetic_order": "antiferromagnetic"}, "notes_on_the_results": {"notes": ["Spin–orbit coupling is added to the collinear state by second variation. In r²SCAN the spin moments within atomic spheres are V ±1.47, Pd2 ±0.03 μB.", "The easiest direction is [1 −1 0]. Spins along c cost 0.106 meV per magnetic atom more, and along [110], the hardest, 0.130. The barrier between the first two is K = 0.144 MJ/m³, to within about 0.044 from the k-points and how they are summed. The order has less symmetry than the crystal, and this is for the domain whose spins are reversed by the shortest step along [1 −1 1] and kept by that along [111].", "In meV per magnetic atom, the energy along c less that along [1 −1 0] is made of +0.052 from spin–orbit coupling in second variation with smearing, +0.058 from removing the smearing and −0.005 from the dipolar fields between the atoms (without a sample's shape). Half the change in each element's spin–orbit energy is V −0.064, Pd +0.115. That splits what two elements cause together equally between them, and would add up to the first part if second order were exact. The shares leave out what removing the smearing adds, so they are at best a rough guide to which element causes the anisotropy.", "Orbital moments are means over a site's atoms, projected on orthogonalised (Löwdin) atomic orbitals, in second variation, and positive where parallel to the atom's spin.", "The dipolar part is summed over the spin density of the run without spin–orbit coupling. It leaves out each atom's field on itself, taking an atom to be all the points that lie nearest to it.", "In its projected form, r²SCAN sees the spin density only along the direction that is being tested, so a tilt of the spins away from that direction has no exchange field.", "The finest k-mesh has 1,536 points. The directions' energies are summed on it by tetrahedra, which have no smearing but converge more slowly with the k-mesh. The density, the spin and orbital moments and the elements' shares have a Gaussian smearing of 0.1 eV. The PAW data and the cutoff, of 429 eV, are the defaults of the DFT code."]}, "run_times": {"this_property": ["r²SCAN single point (16 atoms, 192 k-points, spin-polarised): 41 s on 8 vCPUs (Intel Xeon).", "NumPy and SciPy, dipolar sum over the spin density: 6 s on 8 vCPUs (Intel Xeon).", "r²SCAN single point with force-theorem magnetic anisotropy, continued from the converged state (16 atoms, 192 k-points, 1,536-point k-mesh for the non-self-consistent bands, spin-polarised): 5.3 min on 8 vCPUs (Intel Xeon).", "Together these used 49 vCPU-minutes."]}}